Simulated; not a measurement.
{"material": "amorphous Al₂Mg₂O₅ on Si", "family": "amorphous insulators on silicon, germanium and other cubic channels", "design": {"channel": "Si", "host": "Al", "guest": "Mg", "share": 0.5, "nitrogen": 0}, "what": "one cell of amorphous Al₂Mg₂O₅", "formula": "Al28Mg28O70", "method": "Quenched from the melt with the learned potential PET-MAD, which also gave the vibrations, and relaxed with its cell in r²SCAN (our DFT code). The gap with vibrations is from one snapshot, so its difference from the gap at rest is noisy. A gap is at Γ. It passes over one filled level for every 20 anions, and up to as many empty ones that are spread over fewer than ten atoms. The optical permittivity is from r²SCAN in VASP.", "check_against_measurements": {"summary": "This method failed its check, against internal photoemission from one group on 12 channels and photoemission from seven groups on silicon. Between channels, a change in the insulator's conduction edge over the channel's valence edge was 0.68 eV off (root mean square), where 0.5 was allowed and predicting no change gives 0.70. A change of insulator was 0.69 eV off for electrons, against 0.64, and 0.87 for holes, against 0.92. Without silica, both were about twice as far off as predicting no change. Against internal photoemission, the conduction edges of insulators other than silica lay 0.5 eV too low on silicon, on average, and 0.5 eV too high on germanium. Barriers for holes were 0.7 eV too high on average, and Al₂O₃'s and HfO₂'s on silicon 0.9 to 2.3 eV too high. Nine of the alloy channels weren't compared, SiGe among them. The channel's gap, which the barrier for electrons subtracts, is unchecked, as are the density, the permittivity and the bonds.", "properties": {}}, "caveats": ["By our own rule, a cell is partly crystallised if its cations' strongest Bragg peak is over half a perfect crystal's. Glassy ones have 0.15 to 0.4 of it, and some lie between.", "The hybrid's gaps of these glasses can miss those of real films by about 2 eV either way. Silica's is 9.9 eV against a measured 8.9 (Afanas'ev and Stesmans, 2000)."], "quench_ps": 13.8, "partly_crystallised": false, "density_g_cm3": 2.924, "optical_permittivity_zz": 2.74, "gap_ev": {"r2scan": 4.017, "hse06": 5.06, "dielectric_dependent_pbe0": 6.926, "dielectric_dependent_pbe0_with_vibrations": 6.629}, "cations": {"Al": {"anions_around": 4.214, "median_bond_angstrom": 1.78}, "Mg": {"anions_around": 4.571, "median_bond_angstrom": 2.019}}, "largest_force_left_ev_angstrom": 0.015, "structure_from_learned_potential": {"lattice_angstrom": [[11.295, 0.0, 0.0], [0.0, 11.295, 0.0], [0.0, 0.0, 11.295]], "sites_fractional": [["Al", 0.7623, 0.8271, 0.4396], ["O", 0.155, 0.4577, 0.0427], ["O", 0.4119, 0.4758, 0.7758], ["O", 0.7489, 0.95, 0.0876], ["O", 0.8908, 0.2372, 0.4676], ["Al", 0.6638, 0.8335, 0.1538], ["Mg", 0.0871, 0.0441, 0.3337], ["Mg", 0.4714, 0.7175, 0.7152], ["O", 0.4264, 0.0688, 0.9156], ["Al", 0.0524, 0.8228, 0.4681], ["Mg", 0.5726, 0.5815, 0.175], ["O", 0.9635, 0.0805, 0.2241], ["O", 0.1547, 0.4982, 0.77], ["Al", 0.7032, 0.6154, 0.6036], ["O", 0.9405, 0.0981, 0.9019], ["Al", 0.2505, 0.1155, 0.1173], ["Al", 0.8576, 0.8055, 0.7013], ["O", 0.0794, 0.2765, 0.7081], ["Al", 0.5066, 0.9444, 0.3526], ["Al", 0.6264, 0.1572, 0.4334], ["Al", 0.2884, 0.574, 0.7906], ["Al", 0.8622, 0.5646, 0.0965], ["O", 0.9101, 0.897, 0.4171], ["Mg", 0.2257, 0.3159, 0.259], ["Mg", 0.8908, 0.9231, 0.2122], ["O", 0.5357, 0.2557, 0.7418], ["O", 0.6083, 0.7176, 0.0691], ["Al", 0.448, 0.3692, 0.6739], ["Mg", 0.7954, 0.9956, 0.912], ["O", 0.7593, 0.7841, 0.2727], ["Al", 0.4536, 0.9811, 0.0527], ["O", 0.5861, 0.3394, 0.2083], ["Mg", 0.6912, 0.1004, 0.1626], ["O", 0.992, 0.8389, 0.0946], ["O", 0.7736, 0.8846, 0.5975], ["O", 0.5291, 0.9015, 0.2027], ["O", 0.7, 0.4598, 0.9007], ["Mg", 0.3597, 0.9418, 0.8157], ["Al", 0.4536, 0.2129, 0.8765], ["O", 0.9577, 0.444, 0.5627], ["Mg", 0.9604, 0.1616, 0.0646], ["O", 0.3543, 0.9274, 0.39], ["O", 0.4874, 0.098, 0.3947], ["Mg", 0.2188, 0.3128, 0.9866], ["Al", 0.2258, 0.2304, 0.7294], ["O", 0.3262, 0.2616, 0.1184], ["O", 0.5231, 0.3086, 0.9779], ["O", 0.6712, 0.1045, 0.5736], ["O", 0.9869, 0.7531, 0.6268], ["O", 0.2017, 0.5042, 0.2552], ["O", 0.0446, 0.3306, 0.267], ["O", 0.3396, 0.2708, 0.3772], ["Al", 0.3219, 0.1095, 0.3932], ["Mg", 0.7263, 0.3677, 0.0625], ["O", 0.3063, 0.9747, 0.1097], ["O", 0.4511, 0.5515, 0.0655], ["O", 0.5433, 0.6509, 0.8542], ["O", 0.1628, 0.8794, 0.5727], ["Mg", 0.2794, 0.5695, 0.1006], ["O", 0.8029, 0.2257, 0.1176], ["Mg", 0.7991, 0.6063, 0.3146], ["O", 0.9635, 0.595, 0.2146], ["Mg", 0.1354, 0.7745, 0.7367], ["Al", 0.0526, 0.4585, 0.1718], ["Mg", 0.871, 0.216, 0.2874], ["O", 0.1386, 0.1575, 0.0188], ["Mg", 0.0358, 0.3399, 0.4445], ["Mg", 0.9404, 0.1722, 0.7451], ["O", 0.673, 0.0397, 0.799], ["Al", 0.4732, 0.5819, 0.4664], ["O", 0.4402, 0.4437, 0.5339], ["O", 0.6121, 0.8816, 0.4443], ["O", 0.7296, 0.462, 0.6293], ["O", 0.7947, 0.442, 0.3751], ["O", 0.3255, 0.281, 0.6242], ["O", 0.7645, 0.6806, 0.7292], ["O", 0.4483, 0.8843, 0.6693], ["Mg", 0.0699, 0.7385, 0.2168], ["O", 0.2231, 0.1202, 0.2665], ["Al", 0.1309, 0.03, 0.6062], ["Al", 0.3142, 0.3602, 0.4936], ["Al", 0.9528, 0.7767, 0.9588], ["Mg", 0.3273, 0.8188, 0.5415], ["O", 0.295, 0.6927, 0.6888], ["O", 0.1942, 0.8926, 0.8562], ["O", 0.5557, 0.6512, 0.5778], ["Al", 0.8001, 0.3638, 0.5137], ["Mg", 0.0417, 0.5242, 0.9175], ["O", 0.3089, 0.2704, 0.8526], ["Al", 0.644, 0.4073, 0.3349], ["O", 0.7903, 0.2639, 0.73], ["O", 0.1848, 0.1056, 0.4815], ["Al", 0.0387, 0.4249, 0.6982], ["O", 0.0709, 0.6968, 0.8986], ["O", 0.936, 0.4378, 0.0542], ["O", 0.207, 0.0787, 0.7338], ["Al", 0.2037, 0.5751, 0.3965], ["Mg", 0.9537, 0.6122, 0.5337], ["O", 0.5664, 0.546, 0.3461], ["Al", 0.6677, 0.1675, 0.7174], ["O", 0.1159, 0.873, 0.3271], ["O", 0.0786, 0.6674, 0.4248], ["Mg", 0.8477, 0.0509, 0.5159], ["O", 0.6441, 0.3091, 0.4588], ["O", 0.3109, 0.6459, 0.9286], ["Mg", 0.2162, 0.784, 0.9845], ["O", 0.8841, 0.8601, 0.845], ["Mg", 0.6108, 0.9424, 0.6282], ["Mg", 0.1076, 0.0363, 0.8869], ["Mg", 0.2736, 0.8672, 0.2457], ["O", 0.7309, 0.102, 0.3335], ["Al", 0.4852, 0.2606, 0.122], ["O", 0.1843, 0.4397, 0.4796], ["O", 0.3375, 0.652, 0.4324], ["Al", 0.4664, 0.6975, 0.9815], ["Al", 0.7828, 0.4158, 0.7758], ["O", 0.4338, 0.8489, 0.965], ["O", 0.9282, 0.458, 0.8004], ["O", 0.5243, 0.111, 0.1215], ["Mg", 0.7082, 0.6479, 0.8934], ["O", 0.9796, 0.0493, 0.6291], ["O", 0.732, 0.5223, 0.1649], ["O", 0.7919, 0.6689, 0.4809], ["O", 0.23, 0.7295, 0.1503], ["O", 0.8464, 0.6685, 0.9891], ["Mg", 0.5199, 0.4753, 0.9143]]}, "structure_after_r2scan": {"lattice_angstrom": [[11.168, 0.032, 0.017], [0.032, 11.599, -0.008], [0.017, -0.008, 11.204]], "sites_fractional": [["Al", 0.7614, 0.8218, 0.4405], ["O", 0.1528, 0.4583, 0.0366], ["O", 0.4079, 0.4721, 0.7826], ["O", 0.7543, 0.9483, 0.0899], ["O", 0.89, 0.2462, 0.4652], ["Al", 0.6668, 0.8341, 0.1539], ["Mg", 0.098, 0.0443, 0.3337], ["Mg", 0.4741, 0.7205, 0.7158], ["O", 0.4237, 0.0673, 0.9182], ["Al", 0.0518, 0.824, 0.4674], ["Mg", 0.5713, 0.5884, 0.1786], ["O", 0.9684, 0.0783, 0.2272], ["O", 0.1527, 0.5029, 0.765], ["Al", 0.704, 0.611, 0.6041], ["O", 0.944, 0.0936, 0.8994], ["Al", 0.2561, 0.1216, 0.1187], ["Al", 0.8564, 0.8007, 0.7026], ["O", 0.0772, 0.2792, 0.7103], ["Al", 0.5049, 0.9409, 0.3531], ["Al", 0.6227, 0.1563, 0.4331], ["Al", 0.2883, 0.5754, 0.7897], ["Al", 0.8597, 0.5672, 0.0973], ["O", 0.9069, 0.8919, 0.4157], ["Mg", 0.2275, 0.3245, 0.2555], ["Mg", 0.8986, 0.9233, 0.2157], ["O", 0.5316, 0.2505, 0.7391], ["O", 0.6068, 0.7205, 0.0724], ["Al", 0.4432, 0.3665, 0.6805], ["Mg", 0.7984, 0.9943, 0.9105], ["O", 0.7564, 0.7775, 0.2741], ["Al", 0.4541, 0.9809, 0.0575], ["O", 0.5901, 0.3375, 0.2062], ["Mg", 0.6929, 0.0972, 0.1618], ["O", 0.9931, 0.8352, 0.0953], ["O", 0.7727, 0.8809, 0.6012], ["O", 0.534, 0.9092, 0.1993], ["O", 0.6989, 0.4587, 0.9023], ["Mg", 0.364, 0.9379, 0.8203], ["Al", 0.4523, 0.2078, 0.8765], ["O", 0.9568, 0.4495, 0.5629], ["Mg", 0.9632, 0.1558, 0.0647], ["O", 0.3641, 0.8932, 0.3886], ["O", 0.4796, 0.0931, 0.3977], ["Mg", 0.2166, 0.3134, 0.9833], ["Al", 0.2231, 0.2276, 0.7258], ["O", 0.328, 0.2655, 0.116], ["O", 0.5211, 0.3062, 0.9734], ["O", 0.6699, 0.1031, 0.5732], ["O", 0.9885, 0.7546, 0.6257], ["O", 0.1997, 0.506, 0.2505], ["O", 0.045, 0.3343, 0.2621], ["O", 0.3449, 0.2872, 0.3763], ["Al", 0.3237, 0.1364, 0.3953], ["Mg", 0.7419, 0.3691, 0.0672], ["O", 0.3058, 0.9807, 0.118], ["O", 0.4515, 0.5548, 0.0669], ["O", 0.5431, 0.6505, 0.8544], ["O", 0.1631, 0.88, 0.5724], ["Mg", 0.2774, 0.5713, 0.0966], ["O", 0.8063, 0.221, 0.117], ["Mg", 0.7964, 0.6035, 0.3173], ["O", 0.9646, 0.5944, 0.2132], ["Mg", 0.1373, 0.7768, 0.7359], ["Al", 0.0507, 0.4596, 0.1681], ["Mg", 0.8718, 0.2099, 0.2885], ["O", 0.1411, 0.1588, 0.0199], ["Mg", 0.0281, 0.3512, 0.4376], ["Mg", 0.9414, 0.1702, 0.7414], ["O", 0.6741, 0.0444, 0.801], ["Al", 0.4715, 0.5789, 0.471], ["O", 0.4401, 0.4465, 0.5431], ["O", 0.618, 0.8894, 0.4435], ["O", 0.7254, 0.4602, 0.6308], ["O", 0.7881, 0.4446, 0.3781], ["O", 0.3209, 0.2838, 0.6205], ["O", 0.768, 0.6758, 0.7286], ["O", 0.4503, 0.8825, 0.6723], ["Mg", 0.0692, 0.737, 0.2196], ["O", 0.2268, 0.1345, 0.269], ["Al", 0.1337, 0.0275, 0.6045], ["Al", 0.3129, 0.3714, 0.4957], ["Al", 0.9514, 0.7756, 0.959], ["Mg", 0.3291, 0.8135, 0.5405], ["O", 0.2972, 0.6927, 0.6886], ["O", 0.1947, 0.8927, 0.8565], ["O", 0.5565, 0.6522, 0.5771], ["Al", 0.794, 0.3635, 0.5135], ["Mg", 0.0387, 0.5291, 0.9127], ["O", 0.3077, 0.266, 0.8492], ["Al", 0.6388, 0.4058, 0.3357], ["O", 0.7888, 0.2637, 0.7296], ["O", 0.1965, 0.1017, 0.4837], ["Al", 0.0381, 0.4244, 0.6976], ["O", 0.0707, 0.6981, 0.8962], ["O", 0.9287, 0.4395, 0.0555], ["O", 0.203, 0.0803, 0.7341], ["Al", 0.2015, 0.576, 0.3922], ["Mg", 0.9579, 0.6144, 0.536], ["O", 0.5611, 0.5408, 0.3476], ["Al", 0.6671, 0.1675, 0.717], ["O", 0.1148, 0.8758, 0.3252], ["O", 0.0783, 0.6718, 0.4198], ["Mg", 0.8418, 0.0401, 0.5139], ["O", 0.6396, 0.3053, 0.4575], ["O", 0.3102, 0.6483, 0.9278], ["Mg", 0.2131, 0.7818, 0.983], ["O", 0.881, 0.8572, 0.8459], ["Mg", 0.6101, 0.944, 0.6278], ["Mg", 0.114, 0.037, 0.8885], ["Mg", 0.2761, 0.8617, 0.2451], ["O", 0.7304, 0.1027, 0.3342], ["Al", 0.4894, 0.2609, 0.1192], ["O", 0.1799, 0.4446, 0.4758], ["O", 0.3354, 0.6435, 0.4336], ["Al", 0.4662, 0.6994, 0.9823], ["Al", 0.7805, 0.4117, 0.7765], ["O", 0.4324, 0.8493, 0.9695], ["O", 0.9264, 0.4543, 0.8017], ["O", 0.5241, 0.1138, 0.1211], ["Mg", 0.7092, 0.6411, 0.8915], ["O", 0.9801, 0.0525, 0.6193], ["O", 0.7295, 0.5251, 0.1661], ["O", 0.7929, 0.6676, 0.4827], ["O", 0.2304, 0.7284, 0.1499], ["O", 0.8478, 0.6664, 0.9874], ["Mg", 0.5184, 0.4738, 0.9201]]}, "run_times": ["r²SCAN and HSE06 on the channel's crystal in our DFT code (8 atoms): 26 s on 16 vCPUs (Intel Xeon).", "melt, quench and vibrations of the glass with PET-MAD, 6 runs (126 atoms): 1,269 to 2,663 s each on 4 vCPUs (AMD EPYC, Intel Xeon).", "r²SCAN relaxation of the glass in our DFT code, 6 runs (126 atoms): 90 to 244 s each on 16 vCPUs (AMD EPYC, Intel Xeon).", "levels of the glass in our DFT code, once with HSE06 and twice with dielectric-dependent PBE0, 6 runs (126 atoms): 185 to 324 s each on 16 vCPUs (AMD EPYC).", "melt and quench of the insulator on the channel with PET-MAD, 10 runs (248 atoms): 1,133 to 1,748 s each on 16 vCPUs (AMD EPYC).", "r²SCAN relaxation of the stack in our DFT code, 10 runs (248 atoms): 90 to 216 s each on 16 vCPUs (AMD EPYC, Intel Xeon)."]}